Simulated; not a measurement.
{"formula": "Zr5BN4", "space_group": "I4/m", "property": "surface energy and work function", "of": {"face": "(3 1 0)", "termination": "Zr5BN4, with Zr5BN4 at 2.33 Å beneath it as cut"}, "method": {"name": "r²SCAN on a slab", "program": "dft", "known_error": "In our r²SCAN tests, work functions were 0.2 eV too low on average and up to 0.7 (37 faces of 16 crystals), and five elements' mean surface energies within 21% of measurement; compounds' are untested."}, "notes": ["The surface stress is rough: in our test on one face of a metal, it went from 0.8 to 1.9 N/m with the mesh and the thickness.", "The cut breaks 37.1 Zr–Zr (3.27 to 3.30 Å), 14.9 Zr–N (2.30 to 2.34 Å) and 3.7 Zr–B (2.33 Å) bonds per nm², for the two new faces together.", "The slab is bare and stoichiometric. A learned potential (PET-OMat) chose its cut and starting positions, from which r²SCAN relaxed it. A reconstruction may have been missed, and no other thickness was tried."], "values": {"surface_energy_J_per_m2": 1.58, "work_function_eV": 2.66, "tensile_surface_stress_averaged_over_directions_N_per_m": 2.8, "outer_atoms_move_out_from_slab_middle_A": {"Zr": {"least": -0.18, "greatest": -0.07}, "N": -0.03, "B": 0.11}}, "structure": {"cell": {"a": 7.36, "c": 4.629}, "sites": [["Zr", "2a", 0, 0, 0], ["Zr", "8h", 0.1989, 0.4009, 0], ["B", "2b", 0, 0, 0.5], ["N", "8h", 0.1024, 0.6983, 0]], "relaxed_in": "r²SCAN", "starting_structure": "a calculated one from the Alexandria database", "slab": {"atoms": 50, "thickness_A": 11.6, "surface_cell": {"a": 4.63, "b": 11.87, "gamma": 78.8}}}, "ground_state": {"method": "r²SCAN", "program": "dft", "energy_above_hull_meV_per_atom": 20, "magnetic_order": "none"}, "run_times": {"this_property": ["The learned potential PET-OMat, first guess at the structure, which DFT may not use (10 atoms): 9 s on 4 vCPUs (Intel Xeon).", "The learned potential PET-OMat, screening and relaxations of candidate slabs, 4 runs (at most 112 atoms): from 29 s (1 face) to 3.2 min (14 faces) on 16 vCPUs, summing to 5.0 min.", "r²SCAN relaxation in a fixed cell, 5 runs (cell with vacuum): from 25 s (30 atoms, 64 k-points, 6 steps) to 83 s (60 atoms, 24 k-points, 6 steps) on 16 vCPUs (AMD EPYC), summing to 4.8 min.", "r²SCAN single point, 5 runs: from 29 s (30 atoms, 144 k-points, cell with vacuum) to 99 s (60 atoms, 48 k-points, cell with vacuum) on 16 vCPUs (AMD EPYC), summing to 5.2 min.", "r²SCAN single point, 3 runs (10 atoms): from 62 s (1,680 k-points) to 2.0 min (1,872 k-points) on 4 vCPUs (Intel Xeon), summing to 5.0 min.", "r²SCAN single point (30 atoms, 96 k-points, cell with vacuum): 4 s on one H100 GPU.", "Together these used 4.3 vCPU-hours and 4 s of an H100.", "These runs were for 5 cuts of its faces together."]}}